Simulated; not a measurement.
{"formula": "FeTa2O6", "space_group": "P4_2/mnm", "property": "lattice thermal conductivity", "of": {"temperature_K": 600}, "method": {"name": "the phonons' Boltzmann equation with three-phonon, four-phonon and isotope scattering but none by spins, and wave-like tunnelling between branches, on forces from r²SCAN+U", "program": "The DFT code, phono3py 4.13 and FourPhonon 1.3, with our own scripts for the force constants", "known_error": "In our test of r²SCAN near 300 K on 7 crystals with such strongly damped phonons, it was typically a factor of 1.4 from the measured value, and mostly too low. None of those was a metal or a magnet, or held hydrogen."}, "notes": ["The conductivity is a mean over directions, for the perfect lattice as it is at 0 K, whether or not that survives to this temperature.", "The force constants were fitted to the forces in 34 randomly displaced supercells, with Born charges found by perturbation theory with PBEsol+U, on the crystal as relaxed in that, with a U of 3.5 eV on Fe.", "The strongest bonds set the cubic forces' share, which says little of a loosely held atom.", "The carriers' medians are weighted by the heat that each mode carries, and that of the free path needn't be the product of the other two. These medians follow whichever modes still carry the heat, so more scattering can raise them.", "Branches are counted from the lowest at each wavevector.", "The phonons' mesh has 405 wavevectors, and a listed mode's share of the heat is that of all its equivalent wavevectors together. The modes nearest Γ also stand for the longer waves that the mesh misses, so their shares, and those of the lowest frequencies, depend on the mesh. The four-phonon rates are sampled at random, so the lifetime and share of a mode that is scattered mostly that way can be far off.", "Tunnelling between branches is in the conductivity, and is left out of the shares of the heat and of the medians.", "The grains' walls are taken to scatter every phonon. The values by axis within one grain have the bulk crystal's tunnelling.", "The heat capacity and the diffusivity too are the vibrations' alone.", "Wavevectors q are in the reciprocal axes of the conventional cell.", "The values leave out spin–orbit coupling.", "The remaining notes are on the crystal's structure and ground state.", "In our tests on oxides, the gap in r²SCAN with a U missed measured ones by 0.5 eV on average, and was about as often too wide as too narrow.", "r²SCAN+U can choose the wrong magnetic order, or give one to a crystal that really has none."], "caution": "Some of these results are doubtful; see the notes after them.", "structure": {"cell": {"a": 4.77, "c": 9.204}, "sites": [["Fe", "2a", 0, 0, 0], ["Ta", "4e", 0, 0, 0.3307], ["O", "4f", 0.3116, 0.3116, 0], ["O", "8j", 0.2932, 0.2932, 0.32]], "relaxed_in": "r²SCAN+U (U = 2.5 eV on Fe)", "starting_structure": "a measured one from the Crystallography Open Database"}, "values": {"conductivity_W_per_m_K": 3.4, "conductivity_by_axis_W_per_m_K": {"a": 3.6, "b": 3.6, "c": 3.2}, "isotopically_pure_conductivity_W_per_m_K": 3.4, "conductivity_in_100_nm_grains_W_per_m_K": 2.9, "conductivity_by_axis_within_one_100_nm_grain_W_per_m_K": {"a": 3.1, "b": 3.1, "c": 2.5}, "frequency_below_which_heat_is_carried_in_100_nm_grains_cm-1": {"50%": 86, "90%": 319}, "percent_of_heat_by_the_lowest_three_branches_in_100_nm_grains": 38, "lattice_thermal_diffusivity_mm2_per_s": 1.0, "isochoric_heat_capacity_MJ_per_m3_K": 3.29, "heat_carriers": {"median_free_path_nm": 9.4, "median_speed_km_per_s": 2.9, "median_lifetime_ps": 2.6, "percent_of_heat_capacity_that_carries_half_the_heat": 0.85}, "frequency_below_which_heat_is_carried_cm-1": {"50%": 72, "90%": 288}, "percent_of_heat_by_frequency_cm-1": {"0 to 50": 35, "50 to 100": 34, "100 to 150": 9, "150 to 200": 5, "200 to 250": 4, "250 to 300": 4, "300 to 350": 2, "350 to 400": 2, "400 to 450": 1, "over 450": 5}, "percent_of_heat_by_branch": {"1": 19, "2": 10, "3": 16, "4": 9, "5": 16, "6": 2, "7 to 54": 28}, "modes_that_carry_the_most_heat": [{"branch": 1, "at": "q = (1/9, 0, 0)", "equivalent_wavevectors": 4, "frequency_cm-1": 24, "speed_km_per_s": 2.9, "lifetime_ps": 47, "percent_of_heat": 5.8}, {"branch": 5, "at": "q = (1/9, 0, 1/5)", "equivalent_wavevectors": 8, "frequency_cm-1": 65, "speed_km_per_s": 5.8, "lifetime_ps": 5.1, "percent_of_heat": 4.1}, {"branch": 1, "at": "q = (1/9, 0, 1/5)", "equivalent_wavevectors": 8, "frequency_cm-1": 32, "speed_km_per_s": 2.8, "lifetime_ps": 21, "percent_of_heat": 3.8}, {"branch": 5, "at": "q = (0, 0, 1/5)", "equivalent_wavevectors": 2, "frequency_cm-1": 48, "speed_km_per_s": 6.5, "lifetime_ps": 13, "percent_of_heat": 3.6}, {"branch": 3, "at": "q = (1/9, 0, 0)", "equivalent_wavevectors": 4, "frequency_cm-1": 44, "speed_km_per_s": 5.5, "lifetime_ps": 6.6, "percent_of_heat": 2.9}, {"branch": 1, "at": "q = (0, 0, 1/5)", "equivalent_wavevectors": 2, "frequency_cm-1": 22, "speed_km_per_s": 2.9, "lifetime_ps": 52, "percent_of_heat": 2.9}, {"branch": 2, "at": "q = (0, 0, 1/5)", "equivalent_wavevectors": 2, "frequency_cm-1": 22, "speed_km_per_s": 2.9, "lifetime_ps": 52, "percent_of_heat": 2.9}, {"branch": 1, "at": "q = (1/9, 1/9, 0)", "equivalent_wavevectors": 4, "frequency_cm-1": 26, "speed_km_per_s": 2.2, "lifetime_ps": 44, "percent_of_heat": 2.6}], "heat_capacity_weighted_anharmonic_linewidth_percent_of_frequency": 7.2, "cubic_forces_at_classical_thermal_displacements_percent_of_harmonic": 21, "four_phonon_percent_of_heat_carrying_phonons_scattering": 18, "tunnelling_percent_of_conductivity": 25}, "ground_state": {"method": "r²SCAN+U", "program": "dft", "energy_above_hull_meV_per_atom": 0, "magnetic_order": "antiferromagnetic"}, "notes_on_the_results": {"notes": ["The forces are those of the antiferromagnetic state that was calculated, at 0 K. Its spins or orbitals then have less symmetry than the crystal, so the fit averages the force constants over their domains, and misses the harmonic forces by 0.5%. Heat that the spins carry is left out, and so is their scattering of phonons. That scattering would lower the lattice's part, above all where the spins are disordered. In our test at 300 K, MnF₂, MnO and MnTe, and NiO and Fe₂O₃ with a U, came out at 0.7 to 1.4 times their measured conductivities, but Cr₂O₃ at 3.4 times.", "The conductivity would be 19% higher without four-phonon scattering, and unchanged in the relaxation-time approximation.", "Our own correction for the longest sound waves, which phono3py's mesh samples poorly, gives 11% of the conductivity.", "Tunnelling isn't calculated again for the mean values without four-phonon scattering, with one isotope of each element and in grains, but is held at 0.84 W/(m K).", "By the fitted force constants, the lowest optical mode at Γ is 45 cm⁻¹, moving the atoms mostly perpendicular to c, with 99% of its kinetic energy on Ta; and the lowest mode of the waves that double the cell, at Z, is 42 cm⁻¹, moving the atoms mostly perpendicular to c, with 87% of its kinetic energy on Ta.", "At 600 K its phonons are strongly damped. Heat then also shifts their frequencies, which is left out, and can change the value by a third or more.", "A separate calculation of its harmonic spectrum, by frozen waves, found no imaginary mode at its own wavevectors."]}, "run_times": {"this_property": ["Drawing of randomly displaced supercells: 3 s on 4 vCPUs (AMD EPYC).", "r²SCAN+U single point, 38 runs (spin-polarised): from 57 s (108 atoms, 3 k-points) to 4.7 min (180 atoms, 4 k-points) on 16 vCPUs (AMD EPYC), summing to 82 min.", "PBEsol+U single point, 2 runs (36 atoms, 24 k-points, spin-polarised): 38 to 40 s each on 4 vCPUs (AMD EPYC).", "PBEsol+U single point (36 atoms, 90 k-points, spin-polarised): 31 s on 16 vCPUs (AMD EPYC).", "PBEsol+U search for the lowest filling of the orbitals (36 atoms, 12 k-points, spin-polarised, light settings): 2.4 min on 4 vCPUs (AMD EPYC).", "PBEsol+U relaxation (36 atoms, 24 k-points, spin-polarised, 5 steps): 19 s on 16 vCPUs (AMD EPYC).", "PBEsol+U single point with band energies, 2 runs (36 atoms, 90 k-points, spin-polarised): 38 s (bands at 29 k-points) and 69 s (bands at 56 k-points) on 16 vCPUs (AMD EPYC).", "PBEsol+U DFPT permittivity and Born charges with their ground state (36 atoms, 32 k-points, 32-point k-mesh for the field's response in a reduced basis, spin-polarised): 8.7 min on 16 vCPUs (AMD EPYC).", "phono3py and FourPhonon, phonon Boltzmann transport with three-phonon scattering and randomly sampled four-phonon processes, after a fit of force constants to given forces (18 atoms, 405 three-phonon q-points): 2.7 min on 16 vCPUs (Intel Xeon).", "Together these used 26 vCPU-hours."]}}